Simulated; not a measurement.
{"formula": "Y4CoGa12", "space_group": "Im-3m", "property": "plasma frequency and Fermi velocity", "method": {"name": "r²SCAN", "program": "The DFT code and BoltzTraP2 26.3.1", "known_error": "In our tests on 28 metals, its plasma frequencies missed the measured ones by 13% in the median and were mostly too high, most of all in the magnets Fe and FeSn, at 1.7 and 2.6 times the measured."}, "notes": ["BoltzTraP2 interpolated the bands from 195 irreducible k-points. The sums over the Fermi surface are at 300 K, without spin–orbit coupling. The plasma frequency is Drude's, unscreened. All electrons are taken to have one mean free path λ, which isn't calculated. Correlations that make electrons heavier are left out.", "The remaining notes are on the crystal's structure and ground state.", "r²SCAN puts the magnetic metals Cr, Fe and Co too low in energy beside many of their compounds, so one that has been made can seem unstable, most of all where that element is among its competing phases."], "values": {"plasma_frequency_eV": 3.73, "rms_fermi_velocity_1e5_m_per_s": 6.37, "resistivity_times_mean_free_path_1e-16_ohm_m2": 23.7}, "structure": {"cell": {"a": 8.515}, "sites": [["Y", "8c", 0.25, 0.25, 0.25], ["Co", "2a", 0, 0, 0], ["Ga", "12d", 0.25, 0, 0.5], ["Ga", "12e", 0.2837, 0, 0]], "relaxed_in": "r²SCAN", "starting_structure": "a calculated one from the Alexandria database"}, "ground_state": {"method": "r²SCAN", "program": "dft", "energy_above_hull_meV_per_atom": 29, "magnetic_order": "none"}, "notes_on_the_results": {"notes": ["On their own k-mesh, these sums have 0.24 states per eV and atom at the Fermi level."]}, "run_times": {"this_property": ["r²SCAN single point with band energies (17 atoms, 6×6×6 k-mesh, bands at 20 k-points): 24 s on 4 vCPUs (AMD EPYC).", "r²SCAN single point with band energies, 6 runs (17 atoms, 6×6×6 k-mesh): from 8 s (bands at 35 k-points) to 32 s (bands at 320 k-points) on 16 vCPUs (AMD EPYC), summing to 2.1 min.", "BoltzTraP2, band interpolation and Boltzmann transport, 4 runs (17 atoms, 6 bands): from 6 s (20 irreducible k-points) to 9 s (195 irreducible k-points) on 4 vCPUs (AMD EPYC), summing to 32 s.", "Together these used 38 vCPU-minutes."]}}